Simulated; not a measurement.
{"formula": "ZnBeSe2", "space_group": "P3m1", "property": "Bader charges", "method": {"name": "r²SCAN, with Bader's analysis of the density", "program": "our DFT code", "known_error": "In our tests on over 100 crystals, our DFT code's and VASP's mean charges of an element differed by 0.01 e in the median, and by about 0.3 e at most, in perchlorates, where our DFT code's match a calculation with all the electrons."}, "notes": ["Sites are numbered by element in the order of the structure's list, and are given only where an element's atoms differ by 0.05 e or more.", "A Bader charge is not an oxidation state: in a salt it's usually smaller, and in an alloy it also counts how the atoms share the space.", "Our own script averages the atoms' charges, and gives any maximum of the density on a bond between two like atoms of a non-metal or metalloid to those atoms.", "The remaining notes are on the crystal's structure and ground state.", "The gap in r²SCAN is typically 20 to 30% too narrow, by our tests."], "values": {"mean_charges_e": {"Zn": 0.82, "Be": 1.64, "Se": -1.23}, "charges_of_unlike_sites_e": {"Se1": -1.41, "Se2": -1.04}, "mean_basin_volumes_Å3": {"Zn": 13.9, "Be": 2.6, "Se": 31.7}}, "structure": {"cell": {"a": 3.819, "c": 6.321}, "sites": [["Zn", "1a", 0, 0, 0], ["Be", "1b", "1/3", "2/3", 0.496], ["Se", "1a", 0, 0, 0.3854], ["Se", "1b", "1/3", "2/3", 0.8489]], "relaxed_in": "r²SCAN", "starting_structure": "a calculated one from the Alexandria database"}, "ground_state": {"method": "r²SCAN", "program": "our DFT code", "energy_above_hull_meV_per_atom": 48, "magnetic_order": "none"}, "run_times": {"this_property": ["Our DFT code, r²SCAN single point with Bader charges (4 atoms, 576 k-points): 8 s on 4 vCPUs (AMD EPYC)."]}}